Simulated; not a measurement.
{"formula": "Cs2HfS3", "space_group": "Cmcm", "property": "refractive index and optical absorption", "method": {"name": "r²SCAN+rVV10 by independent particles, moved to HSE06's gap, without excitons, local fields, phonons or spin–orbit coupling", "program": "dft", "known_error": "In our tests on 54 crystals with direct gaps over 1.2 eV, it missed the refractive index measured below the gap by 3% on average, while Abbe numbers were about a quarter too high, and absorption near the edge was often only half the measured."}, "notes": ["The onsets share the error of HSE06's gap. In our tests on 150 semiconductors to which it gave 1 to 4 eV, HSE06 missed the measured gap by 0.3 eV on average, and was up to about 1 eV too narrow in ionic ones.", "Coordinates of k are in the reciprocal axes of the conventional cell.", "The remaining notes are on the crystal's structure and ground state.", "The gap in r²SCAN+rVV10 is typically 20 to 30% too narrow, by our tests."], "values": {"refractive_index_at_long_wavelengths": 2.08, "electronic_permittivity": 4.32, "refractive_index_at_589_nm": 2.19, "refractive_index_at_589_nm_by_polarisation": {"along a": 2.11, "along b": 2.14, "along c": 2.3}, "birefringence_at_long_wavelengths": 0.11, "birefringence_at_589_nm": 0.186, "abbe_number": 11, "onset_of_direct_absorption_at_1_per_μm_eV": 2.94, "onset_above_band_gap_eV": 0.01, "onset_of_direct_absorption_at_10_per_μm_eV": 3.08, "direct_absorption_at_589_nm_per_μm": 0, "efficiency_of_an_ideal_solar_cell_0.5_μm_thick_by_direct_absorption_percent": 5.3}, "structure": {"cell": {"a": 12.655, "b": 9.142, "c": 6.794}, "sites": [["Cs", "8g", 0.1553, 0.1596, 0.25], ["Hf", "4c", 0, 0.5805, 0.25], ["S", "4c", 0, 0.8368, 0.25], ["S", "8e", 0.3664, 0, 0]], "relaxed_in": "r²SCAN+rVV10", "starting_structure": "a calculated one, made by putting other elements into a structure from the Materials Project or the Crystallography Open Database and relaxing it with the learned potential PET-OMat"}, "ground_state": {"method": "r²SCAN+rVV10", "program": "dft", "energy_above_hull_meV_per_atom": 0, "magnetic_order": "none"}, "notes_on_the_results": {"notes": ["Every transition is moved up by 0.60 eV, which makes the least direct gap 2.93 eV, as in HSE06. That is also its band gap.", "The transition across r²SCAN+rVV10's least direct gap, at the zone-boundary point k = (1, 0, 0), is allowed: its Kane energy 2|p|²/m is 1.28 eV, as a mean over polarisations (0.00 along a, 0.00 along b and 3.8 along c).", "Some polarisation reaches 1 per μm at 2.93 eV, and at 4.19 eV all of them do, a spread of 1.26 eV. By axis, it is first reached at 3.43 eV along a, 4.19 eV along b and 2.93 eV along c.", "Up to 10 eV, the mean ε₂, smoothed by 0.1 eV, has peaks of 1.5 at 3.1 eV, 6.0 at 5.2 eV and 5.1 at 7.8 eV.", "Sunlight (AM1.5G) offers 2.3 mA/cm² above the band gap of 2.93 eV, of which a film 500 nm thick on a mirror, with no reflection at its front, absorbs 2.2. With only the radiative loss of a perfect absorber with that gap, a film's efficiency would be 5.3%."]}, "run_times": {"this_property": ["HSE06 single point with band energies (12 atoms, 36 k-points, bands at 3 k-points): 25 s on 16 vCPUs (AMD EPYC).", "r²SCAN+rVV10 single point with independent-particle optics (12 atoms, 36 k-points, 140 bands, k·p interpolation between the k-points): 85 s on 4 vCPUs (Intel Xeon).", "r²SCAN+rVV10 single point with independent-particle optics (12 atoms, 36 k-points, 1 k-point for the optics, 34 empty bands): 42 s on 4 vCPUs (Intel Xeon).", "Together these used 15 vCPU-minutes."]}}